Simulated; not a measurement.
{"series": "BBB*, on the clean faces of conductors", "what_changes": "the face", "about": "These values are gathered from the members' own records, and the series may have further members that aren't given here. A pair of members is compared in the methods that have both. The methods disagree on it if two put it in opposite orders, each by more than any stated margin, and it's otherwise too close to tell if one is within that margin. Signs are counted likewise. A percentage is null where the mean size is within the margin. Agreement between methods doesn't show that they're right.", "quantities": [{"quantity": "the energy of 3 BH3(g) → BBB* + 4.5 H2(g), in eV", "methods_and_checks": ["Plane-wave PAW DFT. rev-vdW-DF2 made the structures and vibrations, from starts that learned potentials proposed, and r²SCAN+rVV10, optB88-vdW and RPBE are single points on those structures. optB88-vdW is close kin to rev-vdW-DF2, so their agreement shows little, and RPBE has no dispersion, so it binds large fragments too weakly. A star marks what is adsorbed. Each fragment is alone in its cell on a clean face, where a film that grows is crowded and rough. Energies are electronic, with no zero-point energy unless they say so. Against 9 binding energies of H, O and small molecules on Ru, Rh and Ir, derived from measurements, the mean absolute error was 0.33 eV (29% of the mean size) in rev-vdW-DF2, 0.49 (43%) in r²SCAN+rVV10, 0.33 (29%) in optB88-vdW and 0.29 (25%) in RPBE. In rev-vdW-DF2, all of them were too strong. RPBE's error is mostly that of NH₃ and two alkanes, which it binds too weakly or not at all. In rev-vdW-DF2, 7 differences between them of over 0.2 eV (0.61 on average) were 25% off, and 100% had the right sign. So rev-vdW-DF2 missed our pass mark (0.2 eV and 25%, with differences under 50% off and 85% right in sign). Trends between faces are barely tested. No measured case had a halogen, a precursor or a large ligand, or was on Mo or a compound. No measured case had B, Si, P, a bare cluster or a C–C scission, and the error in an energy of formation grows with each atom."], "members": [{"member": "Al₃Sc(111)", "rev-vdW-DF2": -1.04, "r²SCAN+rVV10": -1.04, "optB88-vdW": -0.84, "RPBE": -0.4}, {"member": "Al₃Ta(110)", "rev-vdW-DF2": -1.03, "r²SCAN+rVV10": -0.81, "optB88-vdW": -0.72, "RPBE": -0.38}, {"member": "Al₃Ti(110)", "note": "It moves an atom of the slab by 0.77 Å, so it doesn't simply lie on the face as that was cut.", "rev-vdW-DF2": -1.94, "r²SCAN+rVV10": -1.78, "optB88-vdW": -1.67, "RPBE": -1.23}, {"member": "C54-TiSi₂(111)", "note": "It moves an atom of the slab by 1.23 Å, so it doesn't simply lie on the face as that was cut.", "rev-vdW-DF2": -2.23, "r²SCAN+rVV10": -1.96, "optB88-vdW": -1.82, "RPBE": -1.44}, {"member": "CoAl(110)", "rev-vdW-DF2": -2.68, "r²SCAN+rVV10": -2.86, "optB88-vdW": -2.31, "RPBE": -2.02}, {"member": "CoSi(100)", "note": "It moves an atom of the slab by 1.54 Å, so it doesn't simply lie on the face as that was cut. It has an atom of B sunk below the slab's outer ones, and lies 0.12 eV in rev-vdW-DF2 under its lowest pose without that. Sites under a face weren't sought, so another face's or fragment's may have been missed.", "rev-vdW-DF2": -1.92, "r²SCAN+rVV10": -1.93, "optB88-vdW": -1.47, "RPBE": -1.13}, {"member": "CoSi₂(111)", "rev-vdW-DF2": -1.13, "r²SCAN+rVV10": -1.2, "optB88-vdW": -0.69, "RPBE": -0.66}, {"member": "CsCl-type RuSi(110)", "note": "It moves an atom of the slab by 1.11 Å, so it doesn't simply lie on the face as that was cut.", "rev-vdW-DF2": -1.53, "r²SCAN+rVV10": -1.5, "optB88-vdW": -1.29, "RPBE": -0.71}, {"member": "Ir(111)", "rev-vdW-DF2": -4.16, "r²SCAN+rVV10": -4.54, "optB88-vdW": -3.63, "RPBE": -3.35}, {"member": "Ir(211)", "rev-vdW-DF2": -4.58, "r²SCAN+rVV10": -4.96, "optB88-vdW": -4.0, "RPBE": -3.74}, {"member": "IrAl(110)", "rev-vdW-DF2": -2.42, "r²SCAN+rVV10": -2.58, "optB88-vdW": -2.01, "RPBE": -1.76}, {"member": "IrSi(011)", "rev-vdW-DF2": -1.66, "r²SCAN+rVV10": -1.63, "optB88-vdW": -1.25, "RPBE": -1.08}, {"member": "MnP-type RhSi(011)", "rev-vdW-DF2": -1.22, "r²SCAN+rVV10": -1.11, "optB88-vdW": -0.87, "RPBE": -0.72}, {"member": "Mo(110)", "rev-vdW-DF2": -3.9, "r²SCAN+rVV10": -4.1, "optB88-vdW": -3.5, "RPBE": -3.25}, {"member": "Mo(321)", "rev-vdW-DF2": -4.79, "r²SCAN+rVV10": -5.03, "optB88-vdW": -4.28, "RPBE": -4.09}, {"member": "NbSi₂(10-12)", "note": "It moves an atom of the slab by 1.15 Å, so it doesn't simply lie on the face as that was cut.", "rev-vdW-DF2": -2.68, "r²SCAN+rVV10": -2.67, "optB88-vdW": -2.21, "RPBE": -2.05}, {"member": "NiAl(110)", "rev-vdW-DF2": -1.22, "r²SCAN+rVV10": -1.28, "optB88-vdW": -0.88, "RPBE": -0.61}, {"member": "NiSi(111)", "note": "It moves an atom of the slab by 1.39 Å, so it doesn't simply lie on the face as that was cut.", "rev-vdW-DF2": -1.94, "r²SCAN+rVV10": -2.13, "optB88-vdW": -1.49, "RPBE": -1.34}, {"member": "NiSi₂(111)", "note": "It moves an atom of the slab by 1.08 Å, so it doesn't simply lie on the face as that was cut.", "rev-vdW-DF2": -0.54, "r²SCAN+rVV10": -0.35, "optB88-vdW": -0.24, "RPBE": 0.0}, {"member": "PtSi(011)", "rev-vdW-DF2": -0.63, "r²SCAN+rVV10": -0.48, "optB88-vdW": -0.35, "RPBE": 0.13}, {"member": "Rh(111)", "rev-vdW-DF2": -3.88, "r²SCAN+rVV10": -4.2, "optB88-vdW": -3.38, "RPBE": -3.03}, {"member": "Rh(211)", "note": "It moves an atom of the slab by 1.37 Å, so it doesn't simply lie on the face as that was cut. In DFT 3 of its 5 starts didn't stay whole, and the lowest of those became B2* + B*, so this minimum may be a high and short-lived one, whose energy is no guide to how strongly the face binds it.", "rev-vdW-DF2": -4.95, "r²SCAN+rVV10": -5.25, "optB88-vdW": -4.4, "RPBE": -4.41}, {"member": "RhAl(110)", "rev-vdW-DF2": -1.68, "r²SCAN+rVV10": -1.75, "optB88-vdW": -1.31, "RPBE": -1.0}, {"member": "Ru(0001)", "rev-vdW-DF2": -4.02, "r²SCAN+rVV10": -4.3, "optB88-vdW": -3.54, "RPBE": -3.21}, {"member": "Ru(10-15)", "rev-vdW-DF2": -4.95, "r²SCAN+rVV10": -5.17, "optB88-vdW": -4.39, "RPBE": -4.26}, {"member": "RuAl(100)", "rev-vdW-DF2": -1.17, "r²SCAN+rVV10": -0.95, "optB88-vdW": -0.86, "RPBE": -0.74}, {"member": "TaSi₂(10-12)", "note": "It moves an atom of the slab by 1.31 Å, so it doesn't simply lie on the face as that was cut.", "rev-vdW-DF2": -2.62, "r²SCAN+rVV10": -2.73, "optB88-vdW": -2.14, "RPBE": -1.97}, {"member": "tetragonal MoSi₂(112)", "rev-vdW-DF2": -1.93, "r²SCAN+rVV10": -1.85, "optB88-vdW": -1.54, "RPBE": -1.37}, {"member": "tetragonal WSi₂(112)", "rev-vdW-DF2": -1.98, "r²SCAN+rVV10": -1.92, "optB88-vdW": -1.58, "RPBE": -1.41}, {"member": "γ-TiAl(110)", "rev-vdW-DF2": -2.94, "r²SCAN+rVV10": -2.97, "optB88-vdW": -2.64, "RPBE": -2.26}, {"member": "δ-Ni₂Si(100)", "rev-vdW-DF2": -2.03, "r²SCAN+rVV10": -2.02, "optB88-vdW": -1.58, "RPBE": -1.51}, {"member": "θ-CuAl₂(001)", "rev-vdW-DF2": -1.47, "r²SCAN+rVV10": -1.37, "optB88-vdW": -1.28, "RPBE": -1.06}], "agreement": {"margin": 0.05, "all methods but RPBE": {"on_each_member's_sign": {"agree": 32, "disagree": 0}, "on_each_pair's_order": {"agree": 455, "disagree": 16, "too_close_to_tell": 25}}, "all methods": {"on_each_member's_sign": {"agree": 30, "disagree": 1, "too_close_to_tell": 1}, "on_each_pair's_order": {"agree": 448, "disagree": 22, "too_close_to_tell": 26}}, "r²SCAN+rVV10 against rev-vdW-DF2": {"on_each_member's_sign": {"agree": 32, "disagree": 0}, "on_each_pair's_order": {"agree": 467, "disagree": 6, "too_close_to_tell": 23}, "mean_difference": -0.0488, "mean_absolute_difference_as_percent_of_the_mean_size": 6.3, "mean_absolute_difference_in_changes_between_members_as_percent_of_their_mean_size": 14.3}, "optB88-vdW against rev-vdW-DF2": {"on_each_member's_sign": {"agree": 32, "disagree": 0}, "on_each_pair's_order": {"agree": 464, "disagree": 2, "too_close_to_tell": 30}, "mean_difference": 0.397, "mean_absolute_difference_as_percent_of_the_mean_size": 16.5, "mean_absolute_difference_in_changes_between_members_as_percent_of_their_mean_size": 8.0}, "RPBE against rev-vdW-DF2": {"on_each_member's_sign": {"agree": 30, "disagree": 1, "too_close_to_tell": 1}, "on_each_pair's_order": {"agree": 464, "disagree": 4, "too_close_to_tell": 28}, "mean_difference": 0.65, "mean_absolute_difference_as_percent_of_the_mean_size": 27.1, "mean_absolute_difference_in_changes_between_members_as_percent_of_their_mean_size": 9.3}}}]}